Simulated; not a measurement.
{"formula": "ZnV2O6", "space_group": "C2/m", "property": "core-level binding energy in X-ray photoemission", "of": {"line": "Zn 2p3/2"}, "method": {"name": "HSE06 without the valence electrons' spin–orbit coupling, with a core electron taken out of one atom in a supercell of 54 atoms, and the valence electrons relaxed (ΔSCF)", "program": "dft", "known_error": "In our tests without moments, this calculation in HSE06 put 15 measured lines of elements past Ti too low by 0.4 to 2.8 eV, so only differences between one element's crystals should be set against measurements."}, "notes": ["The hole leaves the supercell charged. The DFT code adds 0.46 eV for its periodic images, with the electrons' permittivity of 4.7 to 5.9 that it gives in r²SCAN.", "Counted from the valence band's top, an energy tells as much of that top as of the atom's charge, and a spectrum that is counted from the Fermi level would lie higher.", "The energies are the calculation's own, with no measured line to set their scale. In the supercell, the DFT code's search for a lower state of the electrons was off. Satellites, vibrations and surfaces are left out.", "The remaining notes are on the crystal's structure and ground state.", "A measured crystal that otherwise matches it is reported with a distortion to a lower symmetry, which the calculated one lacks.", "In our tests on thirteen oxides of pentavalent V, the gap in r²SCAN was from 13% narrower than the measured one to 30% wider, and more often wider."], "values": {"binding_energy_from_the_valence_band_top_eV": 1016.18, "counted_from": "the valence band's top"}, "structure": {"cell": {"a": 9.265, "b": 3.478, "c": 6.632, "beta": 110.34}, "sites": [["Zn", "2a", 0, 0, 0], ["V", "4i", 0.1958, 0, 0.6607], ["O", "4i", 0.0379, 0, 0.7276], ["O", "4i", 0.3059, 0, 0.4325], ["O", "4i", 0.3458, 0, 0.8888]], "relaxed_in": "r²SCAN", "starting_structure": "a calculated one from the Materials Project"}, "ground_state": {"method": "r²SCAN", "program": "dft", "energy_above_hull_meV_per_atom": 4, "magnetic_order": "none"}, "notes_on_the_results": {"notes": ["The same calculation in plain r²SCAN gives 1022.20 eV. Part of that difference is the core's own, and alike in all of the element's crystals.", "The energies include +0.09 eV, by which a finer search of the k-points moves their zero in the ground state's own functional."]}, "run_times": {"this_property": ["HSE06 single point (9 atoms, 60 k-points): 8 s on 16 vCPUs (AMD EPYC).", "r²SCAN DFPT permittivity and Born charges with their ground state (9 atoms, 200 k-points, further k-points of its own for the field's response): 6 s on 16 vCPUs (AMD EPYC).", "pydefect, image-charge correction: 2 s on 4 vCPUs (AMD EPYC).", "HSE06 ΔSCF core-level binding energy from a ground state and a spin-polarised core-hole run (54 atoms, 9 k-points): 11 min on 16 vCPUs (AMD EPYC).", "r²SCAN single point (9 atoms, 54 k-points): 4 s on 4 vCPUs (AMD EPYC).", "r²SCAN ΔSCF core-level binding energy from a ground state and a spin-polarised core-hole run (54 atoms, 9 k-points): 24 s on 16 vCPUs (AMD EPYC).", "Together these used 3.2 vCPU-hours."]}}